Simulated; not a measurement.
{"formula": "BiPdTe", "space_group": "Pmn2_1", "property": "relaxed structure and formation energy", "method": {"name": "r²SCAN+rVV10", "program": "dft"}, "notes": ["A learned potential took the relaxation's first steps, and DFT finished it. No distortion of lower symmetry was looked for, except any that an order of spins or orbitals brings, so the crystal may be unstable against one.", "The values with spin–orbit coupling rest on a further run, with no atom moved. All the others leave it out. In our tests on four compounds of Pb, formation energies lay 0.12 eV per atom below measured enthalpies on average without the coupling, and 0.03 below with it.", "The hull is built from a list of measured and predicted phases of these elements, in the same method. Most of those were relaxed by a learned potential and then loosely by DFT, which in a few left the potential's cell as it was.", "In our tests the cohesive energies of 22 transition metals missed by 0.4 eV per atom on average, and a compound carries its elements' errors in proportion.", "Without spin–orbit coupling, which lowers free atoms of Tl, Pb, Bi and Po, the cohesive energy is too high.", "The states at the Fermi level are averaged over about 0.1 eV."], "values": {"formation_energy_eV_per_atom": -0.342, "energy_above_hull_meV_per_atom": 19, "cohesive_energy_eV_per_atom": 3.51, "band_gap_eV": 0.0, "states_at_fermi_level_per_eV_per_atom": 0.52, "unenhanced_sommerfeld_coefficient_mJ_per_K2_per_mol_of_atoms": 1.23, "density_g_per_cm3": 9.46, "volume_Å3_per_atom": 25.91, "magnetic_order": "none", "formation_energy_with_spin_orbit_eV_per_atom": -0.312, "band_gap_with_spin_orbit_eV": 0.0, "states_at_fermi_level_with_spin_orbit_per_eV_per_atom": 0.53, "dimensions_of_bonding": 3, "is_polar": true, "nearest_neighbours_Å": {"Pd–Te": 2.7, "Bi–Pd": 2.76}, "neighbours": {"Bi": "3 Pd (1 at 2.76 and 2 at 2.78 Å) and 1 Te at 3.00 Å [1 more Te at 3.58 Å]", "Pd": "3 Te (1 at 2.70 and 2 at 2.75 Å) and 3 Bi (1 at 2.76 and 2 at 2.78 Å)", "Te": "3 Pd (1 at 2.70 and 2 at 2.75 Å) and 1 Bi at 3.00 Å [TePd₃Bi tetrahedron, angles 100 to 122°]"}, "shortest_distances_of_other_pairs_Å": {"Bi–Bi": 3.97}, "lowest_mixture_of_other_formulas": [{"formula": "Pd2BiTe", "space_group": "P-6m2", "share_of_atoms": 0.533, "formation_energy_eV_per_atom": -0.362, "structure_is_by_analogy": true}, {"formula": "Bi2Te3", "space_group": "R-3m", "share_of_atoms": 0.333, "formation_energy_eV_per_atom": -0.268, "structure_is_from": "the Materials Project"}, {"formula": "PdBi", "space_group": "P6_3/mmc", "share_of_atoms": 0.133, "formation_energy_eV_per_atom": -0.306, "structure_is_from": "the Materials Project"}], "energy_above_that_mixture_meV_per_atom": -19}, "measured": ["Measured on PdBiTe (cobaltite type, P213): band gap 0 eV (a metal, no gap).", "Measured on BiPdTe (C2): band gap 0 eV (a metal, no gap).", "Measured on PdBiTe (michenerite, P213): density 10 g/cm³.", "Measured on PdBiTe (michenerite, P213): density 10 g/cm³ (calculated from X-ray cell)."], "structure": {"cell": {"a": 4.22, "b": 5.5, "c": 6.698}, "sites": [["Bi", "2a", 0, 0.026, 0], ["Pd", "2a", 0, 0.2597, 0.3652], ["Te", "2a", 0, 0.4631, 0.7324]], "relaxed_in": "r²SCAN+rVV10", "before_relaxation": {"source": "a calculated one from the Alexandria database", "space_group": "Pmn2_1", "cell": {"a": 4.296, "b": 5.539, "c": 6.75}, "sites": [["Bi", "2a", 0, 0.0231, 0], ["Pd", "2a", 0, 0.2631, 0.3653], ["Te", "2a", 0, 0.4647, 0.733]]}}, "notes_on_the_results": {"notes": ["Through its 3 Te, Pd shares corners with 6 Pd (Pd–Te–Pd 100 to 122°). That count leaves out Bi.", "The formation energy is relative to rhombohedral Bi, fcc Pd (ferromagnetic in r²SCAN+rVV10, unlike the real metal; the moments lower that metal by about 10 meV per Pd atom) and trigonal Te.", "The crystal lies 19 meV per atom above another structure of this formula, one from the Materials Project in space group P2_13. That structure has a formation energy of −0.362 eV per atom and 24.9 Å³ per atom, and is listed with 12 atoms in its primitive cell. On its own mesh of k-points, that structure's gap is zero in r²SCAN+rVV10. The Materials Project or the COD lists a sample in that space group.", "No lower state came from starting with parallel or opposed spins."], "on_the_method": {"known_error": "On compounds with a large volume per atom in our tests, it missed measured formation enthalpies by 0.06 eV per atom and volumes by 1.7% on average. Its competing phases and elements may have used any of our builds. Put on one zero, their energies agreed within 0.13 meV per atom in nine of ten, but about one magnetic run in fifty ended in another state."}}, "run_times": {"relaxation_and_ground_state": ["The learned potential PET-MAD, first guess at the structure, which DFT may not use (6 atoms): 15 s on 4 vCPUs (AMD EPYC).", "r²SCAN+rVV10 single point, 10 runs (6 atoms): from 11 s (200 k-points, light settings) to 25 s (200 k-points, spin-polarised, light settings) on 4 vCPUs (AMD EPYC), summing to 3.1 min.", "r²SCAN+rVV10 single point, 4 runs (12 atoms, spin-polarised, light settings): from 7 s (112 k-points) to 16 s (5×5×5 k-mesh) on 16 vCPUs (AMD EPYC), summing to 51 s.", "r²SCAN+rVV10 relaxation, 2 runs (6 atoms, 5 steps): 10 s (240 k-points) and 17 s (588 k-points) on 16 vCPUs (AMD EPYC).", "r²SCAN+rVV10 single point with band energies (6 atoms, 280 k-points, bands at 261 k-points): 15 s on 16 vCPUs (Intel Xeon).", "r²SCAN+rVV10 single point with density of states (6 atoms, 180 k-points, 1,440-point k-mesh for the density of states): 12 s on 16 vCPUs (AMD EPYC).", "r²SCAN+rVV10+SOC single point with density of states (6 atoms, 180 k-points, 1,440-point k-mesh for the density of states): 43 s on 16 vCPUs (AMD EPYC).", "Together these used 53 vCPU-minutes."]}}